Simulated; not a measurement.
{"formula": "RbTlSiTeSe2", "space_group": "C2/m", "property": "Bader charges", "method": {"name": "r²SCAN+rVV10, with Bader's analysis of the density", "program": "our DFT code", "known_error": "In our tests on over 100 crystals, our DFT code's and VASP's mean charges of an element differed by 0.01 e in the median, and by about 0.3 e at most, in perchlorates, where our DFT code's match a calculation with all the electrons."}, "notes": ["A Bader charge is not an oxidation state: in a salt it's usually smaller, and in an alloy it also counts how the atoms share the space.", "Our own script averages the atoms' charges, and gives any maximum of the density on a bond between two like atoms of a non-metal or metalloid to those atoms.", "The values leave out spin–orbit coupling.", "The remaining notes are on the crystal's structure and ground state.", "The gap in r²SCAN+rVV10 is typically 20 to 30% too narrow, by our tests."], "values": {"mean_charges_e": {"Rb": 0.82, "Tl": 0.55, "Si": 1.68, "Te": -0.69, "Se": -1.18}, "mean_basin_volumes_Å3": {"Rb": 29.4, "Tl": 33.4, "Si": 11.4, "Te": 42.5, "Se": 40.6}}, "structure": {"cell": {"a": 13.272, "b": 7.273, "c": 9.677, "beta": 122.07}, "sites": [["Rb", "4i", 0.1877, 0, 0.8227], ["Tl", "4i", 0.394, 0, 0.6015], ["Si", "4i", 0.1246, 0, 0.1985], ["Te", "4g", 0, 0.2576, 0], ["Se", "4i", 0.1172, 0, 0.4231], ["Se", "4i", 0.3085, 0, 0.2425]], "relaxed_in": "r²SCAN+rVV10", "starting_structure": "a calculated one from the Open Quantum Materials Database"}, "ground_state": {"method": "r²SCAN+rVV10", "program": "our DFT code", "energy_above_hull_meV_per_atom": 43, "magnetic_order": "none"}, "run_times": {"this_property": ["Our DFT code, r²SCAN+rVV10 single point with Bader charges (12 atoms, 100 k-points): 9 s on 16 vCPUs (AMD EPYC)."]}}